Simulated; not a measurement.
{"formula": "Cu4ZnIn", "space_group": "F-43m", "property": "relaxed structure and formation energy", "method": {"name": "r²SCAN", "program": "dft", "known_error": "On alloys and other crystals with few anions or none in our tests, it missed measured formation enthalpies by 0.05 eV per atom and volumes by 1.5% on average. Its competing phases and elements may have used any of our builds. Put on one zero, their energies agreed within 0.13 meV per atom in nine of ten, but about one magnetic run in fifty ended in another state."}, "notes": ["A learned potential took the relaxation's first steps, and DFT finished it. No distortion of lower symmetry was looked for, except any that an order of spins or orbitals brings, so the crystal may be unstable against one.", "The hull is built from a list of measured and predicted phases of these elements, in the same method. Most of those were relaxed by a learned potential and then loosely by DFT, which in a few left the potential's cell as it was.", "In our tests the cohesive energies of 22 transition metals missed by 0.4 eV per atom on average, and a compound carries its elements' errors in proportion.", "The states at the Fermi level are averaged over about 0.1 eV.", "The formation energy is relative to fcc Cu, hcp Zn and tetragonal In.", "Our list of phases has no other structure of this formula, so none was compared."], "structure": {"cell": {"a": 6.894}, "sites": [["Cu", "16e", 0.6254, 0.6254, 0.6254], ["Zn", "4a", 0, 0, 0], ["In", "4c", 0.25, 0.25, 0.25]], "relaxed_in": "r²SCAN", "before_relaxation": {"source": "a calculated one from the Alexandria database", "space_group": "F-43m", "cell": {"a": 7.008}, "sites": [["Cu", "16e", 0.6254, 0.6254, 0.6254], ["Zn", "4a", 0, 0, 0], ["In", "4c", 0.25, 0.25, 0.25]]}}, "values": {"formation_energy_eV_per_atom": 0.001, "energy_above_hull_meV_per_atom": 72, "cohesive_energy_eV_per_atom": 3.24, "band_gap_eV": 0.0, "states_at_fermi_level_per_eV_per_atom": 0.4, "unenhanced_sommerfeld_coefficient_mJ_per_K2_per_mol_of_atoms": 0.95, "density_g_per_cm3": 8.8, "volume_Å3_per_atom": 13.65, "magnetic_order": "none", "dimensions_of_bonding": 3, "is_polar": false, "nearest_neighbours_Å": {"Cu–Cu": 2.43, "Cu–In": 2.86, "Cu–Zn": 2.86}, "neighbours": {"Cu": "6 Cu (3 at 2.43 and 3 at 2.44 Å), 3 Zn at 2.86 Å and 3 In at 2.86 Å [icosahedron]", "Zn": "12 Cu at 2.86 Å and 4 In at 2.99 Å", "In": "12 Cu at 2.86 Å and 4 Zn at 2.99 Å"}, "lowest_mixture_of_other_formulas": [{"formula": "Cu3Zn", "space_group": "Pm-3m", "share_of_atoms": 0.667, "formation_energy_eV_per_atom": -0.076, "structure_is_by_analogy": true}, {"formula": "CuIn", "space_group": "P6/mmm", "share_of_atoms": 0.333, "formation_energy_eV_per_atom": -0.061, "structure_is_from": "Alexandria"}], "energy_above_that_mixture_meV_per_atom": 72}, "notes_on_the_results": {"notes": ["The relaxed crystal is itself among the listed phases, one built by analogy with a form of MgCu₄In.", "No lower state came from starting with parallel spins."]}, "run_times": {"relaxation_and_ground_state": ["The learned potential PET-MAD, first guess at the structure, which DFT may not use (6 atoms): 15 s on 4 vCPUs (Intel Xeon).", "r²SCAN single point, 5 runs (6 atoms): from 6 s (7×7×7 k-mesh, light settings) to 9 s (10×10×10 k-mesh) on 4 vCPUs (AMD EPYC), summing to 41 s.", "r²SCAN relaxation (6 atoms, 8×8×8 k-mesh, 5 steps): 12 s on 4 vCPUs (AMD EPYC).", "r²SCAN single point with band energies (6 atoms, 8×8×8 k-mesh, bands at 108 k-points): 13 s on 4 vCPUs (AMD EPYC).", "Together these used 5.4 vCPU-minutes."]}}